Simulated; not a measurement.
{"formula": "Ra3Mn2S6", "space_group": "I4/mmm", "property": "relaxed structure and formation energy", "method": {"name": "r²SCAN+rVV10", "program": "dft", "known_error": "On compounds with a large volume per atom in our tests, it missed measured formation enthalpies by 0.06 eV per atom and volumes by 1.7% on average."}, "notes": ["DFT took every step of the relaxation. No distortion of lower symmetry was looked for, except any that an order of spins or orbitals brings, so the crystal may be unstable against one.", "The values with spin–orbit coupling rest on a further run, with no atom moved and the spins started along c. All the others leave it out.", "The hull is built from a list of measured and predicted phases of these elements, in the same method. Most of those were relaxed by a learned potential and then loosely by DFT, which in a few left the potential's cell as it was.", "In our tests the cohesive energies of 22 transition metals missed by 0.4 eV per atom on average, and a compound carries its elements' errors in proportion.", "The states at the Fermi level are averaged over about 0.1 eV.", "A label such as Ra1 counts that element's sites, in the structure's order.", "The formation energy is relative to bcc Ra, antiferromagnetic δ-Mn (lower in r²SCAN+rVV10 than its usual form) and orthorhombic S₈.", "Our list of phases has no other structure of this formula, so none was compared.", "Nearly all the compounds of Ra from which the hull is built are copies of like elements' compounds, so a missing competing phase is likelier than usual.", "Radium has no stable isotope, so this crystal is radioactive.", "Without a U, r²SCAN+rVV10 can turn an insulating sulfide or selenide with moments into a metal, as r²SCAN did GaV₄S₈ in our tests, though most such metals had no gap in HSE06 either.", "r²SCAN+rVV10 can give a metal moments that are too large, or that the real one lacks, and can choose the wrong order."], "caution": "Some of these results are doubtful; see the notes after them.", "structure": {"cell": {"a": 4.748, "c": 25.916}, "sites": [["Ra", "2a", 0, 0, 0], ["Ra", "4e", 0, 0, 0.1786], ["Mn", "4e", 0, 0, 0.3938], ["S", "4e", 0, 0, 0.3038], ["S", "8g", 0, 0.5, 0.086]], "relaxed_in": "r²SCAN+rVV10", "before_relaxation": {"source": "a guess, made by putting other elements into another crystal's structure, with its cell estimated from like compounds, by learned potentials and a fit to DFT's volumes", "space_group": "I4/mmm", "cell": {"a": 4.761, "c": 26.495}, "sites": [["Ra", "2a", 0, 0, 0], ["Ra", "4e", 0, 0, 0.1775], ["Mn", "4e", 0, 0, 0.3938], ["S", "4e", 0, 0, 0.3022], ["S", "8g", 0, 0.5, 0.085]]}}, "values": {"formation_energy_eV_per_atom": -1.701, "energy_above_hull_meV_per_atom": 40, "cohesive_energy_eV_per_atom": 4.46, "band_gap_eV": 0.0, "states_at_fermi_level_per_eV_per_atom": 0.33, "unenhanced_sommerfeld_coefficient_mJ_per_K2_per_mol_of_atoms": 0.79, "density_g_per_cm3": 5.57, "volume_Å3_per_atom": 26.56, "magnetic_order": "antiferromagnetic", "kind_of_order_is_decided_in_this_method": false, "net_moment_μB_per_formula_unit": 0.0, "formation_energy_with_spin_orbit_eV_per_atom": -1.7, "band_gap_with_spin_orbit_eV": 0.0, "states_at_fermi_level_with_spin_orbit_per_eV_per_atom": 0.34, "dimensions_of_bonding": 3, "is_polar": false, "nearest_neighbours_Å": {"Mn–S": 2.33, "Ra–S": 3.25}, "neighbours": {"Ra1": "8 S at 3.26 Å [distorted RaS₈ cube]", "Ra2": "9 S (1 at 3.25, 4 at 3.37 and 4 at 3.39 Å)", "Mn": "5 S (1 at 2.33 and 4 at 2.43 Å) [MnS₅ square pyramid]", "S1": "1 Mn at 2.33 Å and 5 Ra (1 at 3.25 and 4 at 3.39 Å)", "S2": "2 Mn at 2.43 Å (155° apart) and 4 Ra (2 at 3.26 and 2 at 3.37 Å)"}, "shortest_distances_of_other_pairs_Å": {"Ra–Mn": 3.85}, "lowest_mixture_of_other_formulas": [{"formula": "Ra2MnS3", "space_group": "Pnma", "share_of_atoms": 0.545, "formation_energy_eV_per_atom": -1.945, "structure_is_by_analogy": true}, {"formula": "RaMnS3", "space_group": "P6_3/mmc", "share_of_atoms": 0.455, "formation_energy_eV_per_atom": -1.495, "structure_is_by_analogy": true}], "energy_above_that_mixture_meV_per_atom": 40}, "notes_on_the_results": {"notes": ["Through its 8 S, Ra1 shares faces with 2 Ra, edges with 4 Ra and 8 Mn, and corners with 8 Ra. Through its 9 S, Ra2 shares faces with 5 Ra and 4 Mn, edges with 4 Ra, and corners with 8 Ra and 1 Mn. Through its 5 S, Mn shares faces with 4 Ra, edges with 4 Ra, and corners with 1 Ra and 4 Mn (Mn–S–Mn 155°).", "The relaxed crystal is itself among the listed phases, one built by analogy with a form of Ba₃Mn₂S₆.", "The magnetic order is undecided, since the lowest states are too close to rank with confidence."]}, "run_times": {"relaxation_and_ground_state": ["r²SCAN+rVV10 single point, 6 runs (11 atoms, spin-polarised): from 50 s to 81 s (both of those: 128 k-points, light settings) on 4 vCPUs (Intel Xeon), summing to 6.5 min.", "r²SCAN+rVV10 single point, 11 runs (spin-polarised): from 22 s (11 atoms, 200 k-points, light settings) to 3.1 min (44 atoms, 128 k-points, light settings) on 16 vCPUs, summing to 10 min.", "r²SCAN+rVV10 relaxation (11 atoms, 128 k-points, spin-polarised, 8 steps): 3.2 min on 16 vCPUs (Intel Xeon).", "r²SCAN+rVV10 single point with band energies (22 atoms, 162 k-points, bands at 62 k-points, spin-polarised): 2.8 min on 16 vCPUs (Intel Xeon).", "r²SCAN+rVV10 single point with density of states (22 atoms, 36 k-points, 288-point k-mesh for the density of states, spin-polarised): 2.2 min on 16 vCPUs (Intel Xeon).", "r²SCAN+rVV10+SOC single point with density of states (22 atoms, 36 k-points, 288-point k-mesh for the density of states): 22 min on 16 vCPUs (Intel Xeon).", "Together these used 11 vCPU-hours."]}}